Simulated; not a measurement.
{"formula": "CuSCN", "space_group": "R3m", "property": "point defect", "of": {"defect": "O on N's site"}, "method": {"name": "r²SCAN supercell at one k-point, searched from several starting structures in PBEsol, relaxed in VASP, given its energies by single points in our DFT code, corrected for its size, and set against HSE06's band edges", "program": "VASP 6.6.1 for the supercells' structures, with our DFT code for their energies, our DFT code for the band edges and the permittivity, and pydefect 0.10.1 for the correction", "known_error": "Twenty donors' levels were 0.15 eV from measured ones on average, but the seven deeper than 0.1 eV were 0.4 off and the worst 1.4, and localised holes were up to 0.8 eV too deep; formation energies were 0.5 eV off for Schottky and Frenkel pairs, nearly all in halides, and a like calculation of neutral oxygen vacancies was 0.8 eV off. All those tests but the oxygen vacancies' had VASP's energies for the supercells, and not our DFT code's. The cells weren't relaxed again in our DFT code, which would usually change the energies only slightly."}, "notes": ["Charges from +1 to −1 were calculated, in a supercell of 48 atoms whose images lie 9.6 Å apart. There, at one mean-value k-point, away from Γ, VASP relaxed ten defect structures with PBEsol, and then, with r²SCAN, the best at each charge that the defect held. A relaxation stops, often at its first step in the second functional, once it is predicted to gain under 4 meV more in the first or 8 meV in the second, and that gain is counted. One that runs out of steps may have up to 50 meV left. The size correction (after Kumagai and Oba) uses a static permittivity of 4.8 to 6.4 by axis.", "The remaining notes are on the crystal's structure and ground state.", "r²SCAN puts Cu's and Ag's filled d levels too high, so such a compound's gap is typically 0.6 to 1.1 eV too narrow, and can close."], "caution": "Some of these results are doubtful; see the notes after them.", "structure": {"cell": {"a": 3.788, "c": 16.377}, "sites": [["Cu", "3a", 0, 0, 0], ["C", "3a", 0, 0, 0.1862], ["N", "3a", 0, 0, 0.115], ["S", "3a", 0, 0, 0.2876]], "relaxed_in": "r²SCAN", "starting_structure": "a calculated one from the Materials Project"}, "values": {"host_band_gap_eV": 3.42, "stable_charges": [1, 0, -1], "transition_levels": [{"charges": "+1/0", "above_valence_band_eV": null, "below_conduction_band_eV": null}, {"charges": "0/-1", "above_valence_band_eV": 1.36, "below_conduction_band_eV": 2.06, "kind": "hole localised at the defect"}], "formation_energy_with_fermi_level_at_valence_band_top_eV": {"+1": 0.76, "0": 1.45, "-1": 2.81}, "formation_energy_with_fermi_level_in_mid_gap_eV": 1.1, "growth_for_these_energies": {"chemical_potentials_from_elements_at_0_K_eV": {"O": -2.05, "N": 0.0}, "in_equilibrium_with": ["the phases into which the crystal would decompose, in its place", "elemental C", "solid CO₂ from the Materials Project"]}, "unpaired_electrons": {"+1": 0, "0": 1, "-1": 0}}, "ground_state": {"method": "r²SCAN", "program": "our DFT code", "energy_above_hull_meV_per_atom": 286, "magnetic_order": "none"}, "notes_on_the_results": {"notes": ["Aligned by the mean electrostatic potential, HSE06's valence-band top lies 0.64 eV below r²SCAN's, and its conduction-band bottom 0.37 eV above r²SCAN's, whose gap is 2.41 eV with the supercell's settings. Unless it is said below, a deep level stays put while those edges move, so its depth changes by that edge's shift.", "The formation energies and levels are from single points in our DFT code with r²SCAN, at the same k-point, on the structures that VASP relaxed: the perfect cell's and the defect's at charges of +1, 0 and −1, and also as the trapped hole distorts it. The elements' energies are our DFT code's too, as the chemical potentials are. The structures, the spins, the orbitals that decide which states count and the relaxation that follows a capture are VASP's. So are r²SCAN's own gap and band edges above.", "The level (+1/0) isn't settled, since if the localised hole comes out too deep, it comes out too near the valence band. The crossing (+1/−1) doesn't depend on that, and lies 1.02 eV above the valence-band top. At the level (0/−1) the hole is localised on and around one C (one with 1 O and 1 S neighbours). Its energy is taken from the orbital that it empties, in the distorted cell with that orbital filled, since r²SCAN would spread it out, and moves with the valence-band top from r²SCAN to HSE06. In our tests holes that spread this far over their neighbours came out 0.2 to 0.3 eV too deep in a cell of the usual size.", "At a charge of +1, it has 1 C at 1.17 Å, where N had 1 C at 1.16 Å and 1 Cu at 1.88 Å (of which 1 Cu is now 2.27 Å away). At a charge of −1, it has 1 C at 1.19 Å and 1 Cu at 2.02 Å, where N had 1 C at 1.16 Å and 1 Cu at 1.88 Å, and lies 0.3 Å off the site, and one C atom has moved 0.9 Å off its site. At a charge of 0 the defect has the localised hole. 34% of its orbital is on one C, with 21% on one O, 20% on one S and 11% on one Cu nearby. The C's bond to O, of 1.19 Å, lengthens by 0.02 Å, and its bond to S, of 2.22 Å, shortens by 0.43 Å. The angle between those two bonds opens from 110° to 127°.", "By these energies the crystal can't form from N₂ at 1000 K and 1 bar (−1.03 eV for N), so, of the growths that its competing phases allow, the one that needs the least of that gas is taken, whether or not it is the best. These energies put the crystal 282 meV per atom above its competing phases of other formulas, so it is taken as level with them, which narrows the chemical potentials' range or fixes them.", "The following capture's numbers are only for information, and aren't settled, since the carrier is loosely trapped, and in GaN such a one's emission came out 0.8 eV too low. At a charge of 0 the defect can capture an electron from the conduction-band bottom, which frees 2.06 eV. The atoms then move, by 3.5 amu^½ Å in mass-weighted distance, and give 0.82 eV to phonons, so the emission peaks at 1.24 eV. Of that relaxation, 0.09 eV is the correction for the cell's size, mostly for the ions' polarisation beyond it. The motion and its forces are only those within the cell. By the forces that set off that motion, the phonons' mean energy is 75 meV, and so the Huang–Rhys factor is 11. That makes the band 0.58 eV wide at half its height in the cold, and 0.62 eV at 300 K. The two states' parabolas cross 0.47 eV up, which is the classical barrier to capture without light. Any error in HSE06's gap passes into these energies.", "These numbers aren't settled, and are only for information. Counted from the valence-band top, the runs put the level (+1/0) at 0.69 eV.", "With the Fermi level less than 0.61 eV below the conduction-band bottom its energy is below zero, so it would form until it had pushed the Fermi level back. No growth is in equilibrium with so unstable a crystal. Its own atoms' chemical potentials are on average 0.28 eV higher than those that are used, and one element's may be many times that, which would shift the formation energies, but not the levels.", "Only the nearest neighbours are listed, so longer bonds may be left out. HSE06 often makes so wide a gap too narrow, by a few tenths of an eV or, in the widest, by over 2 eV, so levels may lie further from one edge or both than is given, and one just inside the true gap may be missed. The edges' error also passes into the formation energies of charged states, and of those with a shallow or localised carrier."]}, "run_times": {"this_property": ["Our DFT code, r²SCAN single point, 6 runs: from 5 s (4 atoms, 196 k-points) to 36 s (48 atoms, 1 k-point, spin-polarised) on 4 vCPUs (Intel Xeon), summing to 1.7 min.", "Our DFT code, HSE06 single point with band energies (4 atoms, 196 k-points, bands at 1 k-point): 9 s on 16 vCPUs (AMD EPYC).", "Our DFT code, r²SCAN single point with band energies, 2 runs (4 atoms, 320 k-points): 3 s (bands at 4 k-points) and 5 s (bands at 22 k-points) on 4 vCPUs (Intel Xeon).", "Our DFT code, r²SCAN DFPT Γ-point phonons, permittivity and Born charges with their ground state (4 atoms, 196 k-points, further k-points of its own for the field's response): 38 s on 4 vCPUs (Intel Xeon Platinum 8259CL).", "pydefect, finite-size charge corrections, 15 runs: 2 to 4 s each on 4 vCPUs (AMD EPYC), summing to 42 s.", "Its runs, timed or not, include those on the perfect crystal, and any on an element, but not those behind its hull of competing phases."]}}